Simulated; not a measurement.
{"material": "amorphous SiO₂/largely crystalline HfO₂ with an oxide layer of 50% La and 50% Y", "family": "dipole layers between amorphous silica and largely crystalline hafnia", "design": {"dopant": "Y", "codopant": "La", "share": 50}, "added_cations_1e14_per_cm2": {"La": 3.63, "Y": 3.63}, "method": "Learned potentials made this structure. NEP89 quenched the two films, and PET-MAD relaxed them, and then, with every mass set to 25 u, melted the middle of the stack at 5000 K, held it at 3200 K for 4.5 ps, cooled it to 1400 K in 9 ps and then to 100 K, and relaxed it. r²SCAN at 500 eV (PAW, Γ point, dipole correction) then relaxed it for up to 12 steps, towards 0.12 eV/Å. Atoms tagged 0 stayed where the potentials put them, and those tagged 2 moved as one body. The undoped stacks' and crystalline oxides' values were calculated beforehand in the DFT code, with the same PAW files. A threshold shift is the vacuum step of a blank, which is the same stack with a layer of HfO₂, less this stack's.", "check_against_measurements": "This method missed its check: for six elements, differences between mean shifts were 0.32 V off, where 0.25 was allowed and predicting no change gives 0.44. That supports a large change's direction, and not its size. The other quantities are unchecked. Measured with Y alone, in other stacks: −0.14 V for 0.1 nm of its oxide, and −0.22 V for 0.7 nm (Zheng et al., IEEE Transactions on Electron Devices, 2022).", "limits": "There is no silicon channel, gate metal or fixed charge, and the layer was put at the interface by hand. The potentials have no explicit long-range electrostatics. PET-MAD's energies favour large dipoles more than r²SCAN's do, so it probably exaggerates differences between layers. The slab's free faces can set its gap. The melt's height is fixed by an assumed volume for each oxide, which the added thickness mostly repeats.", "note": "This is one small glass. Its step scatters from glass to glass by 0.6 to 1.2 V, depending on the layer, so only the mean of many is a prediction. A state's shares are as the DFT code divides it among the atoms, and another division would give other shares.", "zero_of_the_shifts": "The blank only adds HfO₂ to HfO₂, which should shift nothing, yet its vacuum step lies 0.26 ± 0.05 V from that of the stack with no layer, for an unknown cause. So the zero of these shifts is unsure by about that much, and those from the blank were mostly more negative than the measured ones.", "threshold_shift_of_all_cells_V": {"mean": -0.47, "standard_error": 0.073, "cells": 127, "mean_from_the_stack_with_no_layer": -0.209}, "r2SCAN": {"vacuum_step_hafnia_less_silica_eV": -1.952, "slab_gap_eV": 4.126, "highest_filled_state_shares": {"Si": 0.02, "O": 0.94, "Hf": 0.0, "Y": 0.01, "La": 0.03}, "lowest_empty_state_shares": {"Si": 0.0, "O": 0.39, "Hf": 0.61, "Y": 0.0, "La": 0.0}, "threshold_shift_V": 0.04, "largest_force_left_eV_per_angstrom": 0.045, "dopants": {"La": {"effective_coordination_number": 5.18, "oxygen_bond_angstrom": 2.428, "share_of_its_oxygens_on_Si": 0.52, "share_of_its_oxygens_on_Hf": 0.52}, "Y": {"effective_coordination_number": 5.66, "oxygen_bond_angstrom": 2.288, "share_of_its_oxygens_on_Si": 0.68, "share_of_its_oxygens_on_Hf": 0.37}}, "Si_O_Si_bridges": 39, "oxygens_on_one_Si": 18, "O_O_bonds": 0}, "structure_from_the_learned_potentials": {"cell_angstrom": [10.5, 10.5, 29.0], "elements": "Si Si O O O O Si Si O Si Si Si O O Si O O O O O Si Si Si O Si Si O O Si Si O Si O O O O O Si Si O O O O O O O O O O O Si O Si O O O Si O O O Si O O O O O O O O Si Si O O O O O O O O Hf Hf O Hf Hf O O Hf O O Hf Hf O O O Hf O O O O O O O Hf O O Hf Hf Hf Hf O O Hf Hf O O O Hf Hf O O O O O O Hf O O Hf Hf O O O O Hf O O Hf O O O Hf O Hf O O O Y O O La O O O Y O La Y O La Y O O O La", "tags": "01010001011101111101010101100000111011110001101110110101101000011001101012222211222222211221121212121111111222211221222111212212121221111122111111111111111111111111", "positions_angstrom": [[0.085, 1.847, 6.107], [1.063, 8.198, 9.189], [5.733, 1.923, 8.769], [9.63, 4.073, 12.179], [9.48, 2.924, 5.475], [9.494, 8.159, 6.046], [8.336, 3.964, 6.102], [3.659, 8.462, 13.66], [6.788, 7.422, 5.817], [3.446, 4.091, 11.039], [6.995, 1.865, 9.844], [1.819, 0.392, 16.875], [6.843, 3.628, 5.528], [6.114, 6.905, 11.606], [4.614, 7.092, 11.026], [7.422, 3.26, 10.66], [3.882, 8.052, 12.094], [3.031, 9.991, 13.557], [8.656, 5.58, 5.998], [8.006, 7.035, 13.43], [0.212, 9.227, 6.398], [8.792, 4.155, 10.768], [4.4, 2.756, 8.374], [8.387, 5.612, 10.252], [8.275, 7.118, 6.478], [8.781, 7.052, 9.589], [1.299, 9.044, 10.525], [4.267, 8.167, 5.035], [3.259, 9.254, 5.786], [3.869, 7.798, 8.154], [1.657, 8.867, 5.674], [5.261, 3.991, 5.789], [6.511, 3.664, 13.855], [0.468, 9.99, 16.818], [3.831, 5.662, 10.929], [4.216, 2.88, 5.164], [6.887, 9.279, 12.658], [6.974, 0.408, 12.534], [7.38, 7.799, 12.131], [3.525, 3.374, 9.583], [1.594, 2.156, 5.558], [10.28, 0.24, 5.911], [2.362, 7.375, 8.582], [4.697, 7.81, 9.56], [1.747, 1.341, 15.568], [8.092, 7.309, 8.099], [8.358, 1.509, 9.045], [2.583, 7.444, 14.286], [6.778, 0.728, 10.946], [3.715, 9.208, 7.356], [5.281, 2.822, 13.234], [8.302, 8.064, 10.784], [5.203, 6.975, 5.714], [4.637, 3.343, 11.854], [8.313, 3.641, 7.683], [4.951, 8.679, 14.622], [6.95, 0.351, 16.829], [0.012, 2.103, 7.708], [10.383, 7.081, 9.416], [4.516, 6.73, 7.154], [3.172, 1.799, 5.834], [5.078, 5.465, 5.089], [3.427, 1.845, 7.446], [1.96, 3.87, 11.701], [9.939, 3.556, 9.789], [3.462, 0.288, 5.278], [4.916, 3.97, 7.401], [0.592, 1.789, 12.739], [3.147, 9.956, 16.799], [9.313, 2.744, 8.576], [0.681, 3.404, 12.638], [0.502, 9.185, 8.016], [8.184, 9.505, 20.111], [4.247, 4.24, 22.152], [1.77, 2.484, 23.91], [4.579, 5.989, 23.964], [9.829, 2.482, 23.964], [1.771, 5.987, 23.91], [7.778, 5.979, 20.282], [9.479, 5.987, 18.106], [3.136, 9.486, 22.437], [7.019, 9.488, 23.908], [5.724, 7.735, 23.538], [0.473, 4.232, 23.539], [4.247, 0.737, 22.153], [1.719, 7.737, 21.951], [0.472, 7.733, 23.538], [2.877, 5.997, 20.242], [7.35, 1.231, 18.153], [0.475, 0.733, 23.54], [8.387, 9.485, 22.436], [4.673, 0.688, 18.855], [0.396, 9.444, 19.939], [9.499, 0.734, 22.152], [3.994, 2.56, 18.828], [6.97, 7.733, 21.951], [4.008, 2.444, 16.835], [1.77, 9.485, 23.91], [8.073, 4.35, 18.25], [7.021, 5.988, 23.911], [9.37, 2.526, 16.254], [2.954, 9.314, 20.177], [6.869, 4.108, 19.872], [8.146, 7.705, 18.128], [8.333, 10.041, 16.401], [1.548, 7.738, 19.765], [1.321, 4.342, 19.869], [3.136, 5.989, 22.437], [5.722, 0.736, 23.539], [4.578, 9.486, 23.964], [7.017, 2.485, 23.908], [4.26, 9.198, 18.556], [9.512, 9.385, 18.377], [9.83, 5.983, 23.962], [1.719, 4.236, 21.954], [5.371, 7.294, 18.618], [8.386, 2.483, 22.438], [8.387, 5.984, 22.436], [4.576, 2.489, 23.965], [2.82, 7.625, 18.124], [2.668, 2.47, 20.374], [0.164, 4.254, 17.998], [9.497, 4.232, 22.153], [8.046, 2.496, 20.249], [3.137, 2.488, 22.436], [6.969, 0.735, 21.952], [0.123, 2.734, 20.056], [5.722, 4.237, 23.54], [9.286, 2.682, 18.241], [6.967, 4.237, 21.954], [0.199, 7.73, 18.072], [1.719, 0.738, 21.952], [9.498, 7.735, 22.15], [6.965, 7.831, 19.807], [4.118, 2.863, 14.376], [5.512, 2.554, 20.258], [6.459, 0.773, 19.938], [0.109, 9.448, 14.003], [4.248, 7.738, 22.15], [9.829, 9.483, 23.963], [1.032, 0.95, 19.987], [1.99, 1.274, 18.238], [3.915, 5.88, 18.234], [5.669, 9.366, 20.101], [9.878, 0.824, 18.726], [3.9, 5.324, 16.338], [1.229, 10.173, 12.338], [9.763, 6.166, 16.121], [0.704, 4.097, 14.106], [6.856, 7.781, 15.626], [8.261, 0.936, 13.303], [5.313, 4.337, 18.523], [0.213, 6.04, 19.887], [5.591, 3.83, 15.998], [5.605, 1.18, 13.137], [8.657, 4.788, 14.479], [4.243, 0.654, 15.139], [2.667, 4.202, 18.382], [0.871, 7.917, 15.566], [9.741, 0.799, 14.878], [5.922, 9.61, 17.16], [6.299, 1.363, 15.78], [6.953, 5.576, 15.84], [2.066, 3.699, 15.995]]}, "structure_after_r2SCAN": {"cell_angstrom": [10.5, 10.5, 29.0], "elements": "Si Si O O O O Si Si O Si Si Si O O Si O O O O O Si Si Si O Si Si O O Si Si O Si O O O O O Si Si O O O O O O O O O O O Si O Si O O O Si O O O Si O O O O O O O O Si Si O O O O O O O O Hf Hf O Hf Hf O O Hf O O Hf Hf O O O Hf O O O O O O O Hf O O Hf Hf Hf Hf O O Hf Hf O O O Hf Hf O O O O O O Hf O O Hf Hf O O O O Hf O O Hf O O O Hf O Hf O O O Y O O La O O O Y O La Y O La Y O O O La", "tags": "01010001011101111101010101100000111011110001101110110101101000011001101012222211222222211221121212121111111222211221222111212212121221111122111111111111111111111111", "positions_angstrom": [[0.085, 1.847, 6.107], [1.06, 8.193, 9.182], [5.733, 1.923, 8.769], [9.524, 4.182, 12.128], [9.48, 2.924, 5.475], [9.494, 8.159, 6.046], [8.336, 3.964, 6.102], [3.487, 8.584, 13.536], [6.788, 7.422, 5.817], [3.36, 4.154, 10.957], [6.991, 1.849, 9.818], [1.532, 0.484, 16.719], [6.843, 3.628, 5.528], [6.065, 6.905, 11.579], [4.573, 7.122, 10.988], [7.38, 3.251, 10.63], [3.846, 8.095, 12.034], [2.846, 10.099, 13.364], [8.656, 5.58, 5.998], [7.943, 7.088, 13.378], [0.212, 9.227, 6.398], [8.715, 4.192, 10.71], [4.4, 2.756, 8.374], [8.306, 5.636, 10.186], [8.275, 7.118, 6.478], [8.765, 7.074, 9.576], [1.298, 9.056, 10.502], [4.267, 8.167, 5.035], [3.259, 9.254, 5.786], [3.869, 7.798, 8.154], [1.657, 8.867, 5.674], [5.261, 3.991, 5.789], [6.35, 3.697, 13.78], [0.187, 10.081, 16.674], [3.758, 5.719, 10.856], [4.216, 2.88, 5.164], [6.776, 9.289, 12.637], [6.831, 0.421, 12.466], [7.314, 7.832, 12.076], [3.463, 3.398, 9.524], [1.594, 2.156, 5.558], [10.28, 0.24, 5.911], [2.362, 7.375, 8.582], [4.712, 7.85, 9.539], [1.469, 1.405, 15.392], [8.092, 7.309, 8.099], [8.377, 1.501, 9.056], [2.407, 7.578, 14.166], [6.73, 0.677, 10.869], [3.715, 9.208, 7.356], [5.146, 2.845, 13.13], [8.264, 8.096, 10.758], [5.203, 6.975, 5.714], [4.556, 3.407, 11.754], [8.313, 3.641, 7.683], [4.734, 8.868, 14.544], [6.667, 0.458, 16.695], [0.012, 2.103, 7.708], [10.371, 7.088, 9.436], [4.516, 6.73, 7.154], [3.172, 1.799, 5.834], [5.078, 5.465, 5.089], [3.427, 1.845, 7.446], [1.867, 3.969, 11.617], [9.904, 3.583, 9.786], [3.462, 0.288, 5.278], [4.916, 3.97, 7.401], [0.436, 1.914, 12.618], [2.865, 10.066, 16.662], [9.313, 2.744, 8.576], [0.573, 3.52, 12.541], [0.502, 9.185, 8.016], [7.819, 9.644, 19.926], [3.843, 4.367, 21.986], [1.366, 2.612, 23.744], [4.175, 6.117, 23.798], [9.425, 2.61, 23.799], [1.366, 6.114, 23.745], [7.409, 6.104, 20.127], [9.152, 6.102, 17.946], [2.732, 9.614, 22.271], [6.615, 9.616, 23.743], [5.32, 7.863, 23.373], [0.069, 4.359, 23.374], [3.843, 0.865, 21.987], [1.315, 7.865, 21.785], [0.068, 7.86, 23.372], [2.506, 6.126, 20.088], [7.041, 1.392, 17.992], [0.071, 0.86, 23.374], [7.983, 9.613, 22.271], [4.334, 0.797, 18.712], [0.037, 9.555, 19.78], [9.095, 0.861, 21.986], [3.668, 2.674, 18.684], [6.565, 7.86, 21.786], [3.716, 2.549, 16.696], [1.366, 9.612, 23.744], [7.745, 4.459, 18.092], [6.617, 6.116, 23.745], [9.132, 2.667, 16.093], [2.586, 9.447, 20.009], [6.526, 4.228, 19.704], [7.818, 7.808, 17.962], [8.064, 10.164, 16.277], [1.193, 7.855, 19.592], [0.964, 4.455, 19.71], [2.732, 6.116, 22.271], [5.318, 0.863, 23.373], [4.174, 9.613, 23.798], [6.613, 2.612, 23.743], [3.931, 9.306, 18.413], [9.181, 9.491, 18.206], [9.426, 6.111, 23.796], [1.315, 4.363, 21.788], [5.019, 7.398, 18.489], [7.982, 2.61, 22.272], [7.983, 6.111, 22.271], [4.172, 2.617, 23.799], [2.478, 7.74, 17.956], [2.306, 2.582, 20.213], [-0.152, 4.368, 17.857], [9.093, 4.359, 21.987], [7.695, 2.62, 20.102], [2.732, 2.616, 22.271], [6.565, 0.862, 21.787], [-0.231, 2.842, 19.892], [5.318, 4.364, 23.374], [8.959, 2.793, 18.086], [6.563, 4.365, 21.788], [-0.131, 7.835, 17.913], [1.315, 0.866, 21.786], [9.094, 7.862, 21.984], [6.612, 7.955, 19.63], [3.944, 2.901, 14.227], [5.176, 2.669, 20.094], [6.121, 0.879, 19.763], [-0.072, 9.555, 13.88], [3.844, 7.865, 21.984], [9.425, 9.611, 23.798], [0.688, 1.057, 19.804], [1.656, 1.414, 18.054], [3.571, 5.994, 18.068], [5.313, 9.479, 19.972], [9.554, 0.934, 18.541], [3.551, 5.419, 16.192], [1.028, 10.301, 12.199], [9.491, 6.256, 15.982], [0.584, 4.224, 14.0], [6.655, 7.904, 15.452], [8.097, 1.0, 13.224], [4.976, 4.469, 18.368], [-0.146, 6.157, 19.737], [5.279, 3.97, 15.852], [5.453, 1.207, 13.0], [8.433, 4.827, 14.381], [3.986, 0.742, 14.997], [2.348, 4.317, 18.26], [0.648, 7.982, 15.397], [9.551, 0.877, 14.784], [5.678, 9.713, 17.101], [6.014, 1.437, 15.63], [6.653, 5.706, 15.681], [1.739, 3.748, 15.927]]}, "run_times": ["melt and quench of 2 cells with the learned potential PET-MAD, 64 runs (164 atoms): 2,555 to 6,030 s each on 4 vCPUs (AMD EPYC, Intel Xeon).", "r²SCAN relaxation, 128 runs (164 atoms): 91 to 1,056 s each on 16 vCPUs (AMD EPYC, Intel Xeon).", "HSE06 single point, 4 runs (164 atoms): 394 to 1,043 s each on 16 vCPUs (AMD EPYC, Intel Xeon)."]}